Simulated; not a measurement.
{"formula": "RbSb2Cl7", "space_group": "P-1", "property": "refractive index and optical absorption", "method": {"name": "r²SCAN+rVV10 by independent particles, moved to HSE06's gap, without excitons, local fields, phonons or spin–orbit coupling", "program": "dft", "known_error": "In our tests on 54 crystals with direct gaps over 1.2 eV, it missed the refractive index measured below the gap by 3% on average, while Abbe numbers were about a quarter too high, and absorption near the edge was often only half the measured."}, "notes": ["If p, d or f levels of Sb form a band edge, spin–orbit coupling mixes them, which can brighten a weak or forbidden transition, though not one that parity forbids, and can shrink the spread between polarisations.", "The onsets rest on HSE06's gap, which is too narrow in such halides, and leave out excitons, which lower a real edge and so take back part of that error. In our tests on five, that gap lay from 1.5 eV under the measured edge of absorption to 0.3 above it.", "Coordinates of k are in the reciprocal axes of the conventional cell.", "The remaining notes are on the crystal's structure and ground state.", "The gap of a halide in r²SCAN+rVV10 is typically 25 to 35% too narrow, by our tests."], "caution": "Some of these results are doubtful; see the notes after them.", "structure": {"cell": {"a": 6.873, "b": 8.956, "c": 10.58, "alpha": 76.93, "beta": 74.68, "gamma": 72.79}, "sites": [["Rb", "2i", 0.0839, 0.1761, 0.1449], ["Sb", "2i", 0.292, 0.6405, 0.1565], ["Sb", "2i", 0.4697, 0.2554, 0.5031], ["Cl", "2i", 0.083, 0.2563, 0.8075], ["Cl", "2i", 0.255, 0.5007, 0.9866], ["Cl", "2i", 0.2103, 0.3504, 0.3464], ["Cl", "2i", 0.2477, 0.8431, 0.344], ["Cl", "2i", 0.3145, 0.945, 0.6302], ["Cl", "2i", 0.3271, 0.5651, 0.6384], ["Cl", "2i", 0.3405, 0.8667, 0.982]], "relaxed_in": "r²SCAN+rVV10", "starting_structure": "a guess, made by putting other elements into another crystal's structure, and relaxing or resizing it with learned potentials"}, "values": {"refractive_index_at_long_wavelengths": 1.96, "electronic_permittivity": 3.84, "refractive_index_at_589_nm": 2.03, "refractive_index_at_589_nm_by_polarisation": {"at 38° from a": 1.98, "at 49° from b": 2.03, "at 38° from c": 2.06}, "birefringence_at_long_wavelengths": 0.066, "birefringence_at_589_nm": 0.079, "abbe_number": 19, "onset_of_direct_absorption_at_1_per_μm_eV": 4.34, "onset_above_band_gap_eV": 0.12, "onset_of_direct_absorption_at_10_per_μm_eV": 4.64, "direct_absorption_at_589_nm_per_μm": 0, "efficiency_of_an_ideal_solar_cell_0.5_μm_thick_by_direct_absorption_percent": 0.0}, "ground_state": {"method": "r²SCAN+rVV10", "program": "dft", "energy_above_hull_meV_per_atom": 0, "magnetic_order": "none"}, "notes_on_the_results": {"notes": ["Every transition is moved up by 0.62 eV, which makes the least direct gap 4.32 eV, as in HSE06. The band gap in HSE06 is 4.22 eV, and without phonons nothing is absorbed between the two.", "The transition across r²SCAN+rVV10's least direct gap, at the zone-boundary point k = (0.5, 0.5, 0.5), is weak: its Kane energy 2|p|²/m is 0.40 eV, as a mean over polarisations. The first transition at that point whose mean Kane energy is 1 eV or more lies 0.40 eV higher.", "Some polarisation reaches 1 per μm at 4.32 eV, and at 4.46 eV all of them do, a spread of 0.14 eV. The first polarisation lies at 34° from c and the last nearly perpendicular to the ac plane, 82° apart.", "Up to 11 eV, the mean ε₂, smoothed by 0.1 eV, has peaks of 6.3 at 5.8 eV, 5.3 at 6.8 eV and 2.5 at 8.6 eV.", "Spin–orbit coupling, which is left out, narrows the least direct gap by 0.08 eV, and may move the onsets by as much."]}, "run_times": {"this_property": ["HSE06 single point with band energies (20 atoms, 12 k-points, bands at 7 k-points): 20 s on 16 vCPUs (AMD EPYC).", "r²SCAN+rVV10 single point with independent-particle optics (20 atoms, 32 k-points, 192 bands, k·p interpolation between the k-points): 46 s on 16 vCPUs (Intel Xeon).", "r²SCAN+rVV10 single point with independent-particle optics (20 atoms, 32 k-points, 1 k-point for the optics, 51 empty bands): 22 s on 16 vCPUs (AMD EPYC).", "Together these used 23 vCPU-minutes."]}}